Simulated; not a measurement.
{"formula": "EuF2", "space_group": "Fm-3m", "property": "relaxed structure and ground state", "method": {"name": "vdW-DF2", "program": "VASP 6.6.1", "in_general": "The crystal is relaxed with density functional theory in VASP, a plane-wave PAW code, using vdW-DF2, a nonlocal van der Waals functional, with spin. DFT starts from a learned potential's guess (PET-MAD or PET-OMat) where that lies near the starting structure, and from the starting structure too where the guess goes far. A few collinear magnetic orders are tried wherever a moment survives, and the relaxation keeps the starting symmetry unless such an order lowers it. All this is at 0 K, for perfectly ordered crystals, without zero-point energy, spin–orbit coupling or a Hubbard U. VASP gives the energies, forces and stresses, and our own optimiser moves the atoms and the cell, with the stress corrected for the finite cutoff.", "caveats": ["The ground state's runs didn't search the filling of the open d or f shell, so a state of lower energy, perhaps with a gap, may have been missed."]}, "caution": "Some of these results are doubtful; see the notes after them.", "structure": {"cell": {"a": 5.949}, "sites": [["Eu", "4a", 0, 0, 0], ["F", "8c", 0.25, 0.25, 0.25]], "relaxed_in": "vdW-DF2", "starting_structure": "a measured one from the Crystallography Open Database", "before_relaxation": {"space_group": "Fm-3m", "cell": {"a": 5.796}, "sites": [["Eu", "4a", 0, 0, 0], ["F", "8c", 0.25, 0.25, 0.25]]}}, "values": {"volume_Å3_per_atom": 17.55, "density_g_per_cm3": 5.99, "formation_energy_eV_per_atom": -4.091, "band_gap_eV": 0.0, "magnetic_order": "ferromagnetic", "net_spin_moment_μB_per_formula_unit": 6.98, "largest_atomic_spin_moment_μB": 6.73}, "measured": ["Measured at an unlisted temperature: a = 5.796 Å (Naturwissenschaften 26, 495, 1938; COD 1010395). Cells that old were often given in kX units, and so may be 0.2% too short. The relaxed volume is 8.1% larger."], "notes_on_the_results": {"notes": ["Relaxed EuF₂: space group Fm-3m, 3 atoms in the primitive cell, 17.55 Å³ per atom, 5.99 g/cm³", "Neighbours: Eu has 8 F at 2.58 Å [EuF₈ cube]. F has 4 Eu at 2.58 Å.", "Formation energy: −4.091 eV per atom, from bcc Eu (space group Im-3m, antiferromagnetic in vdW-DF2) and F₂ molecules.", "Magnetism: undecided, since the lowest states are too close to rank with confidence. One has opposed spins and no net moment, and the results here are for another, which is ferromagnetic, with a net moment of 6.98 μB per formula unit (μ₀M = 1.546 T). The moments within atomic spheres, whose radii are about 0.4 of each atom's shortest bond and so grow with it, are Eu 6.73 μB.", "No state is clearly lower than this one, of those found from 12 collinear starts. On the structure relaxed from parallel spins, rougher runs with fewer k-points give the states these energies in meV per Eu, by the share of Eu–Eu pairs that are opposed: half at 4.21 Å and all at 5.95 Å, −1.9; 2/3 at 4.21 Å and none at 5.95 Å, −1.0; 2/3 at 4.21 Å and 1/3 at 5.95 Å, −0.1; parallel, 0. With the full k-points, and relaxed only where that promised a gain, the best other state lies 0.3 meV per Eu lower. That is within these runs' error, and here parallel spins are shown.", "Band gap (vdW-DF2): none, as the valence and conduction bands overlap, by at least 0.29 eV. The density of states at the Fermi level, averaged over about 0.1 eV, is 0.38 per eV per atom. Its spin polarisation is 92%, in favour of the majority spin. But vdW-DF2 puts europium's filled 4f states too high, which often closes a gap, and makes what is said of the two spins unreliable. The electrons here nearly fill whole bands, so the real crystal may well be a semiconductor."], "on_the_method": {"caveats": ["The density of states at the Fermi level, averaged over about 0.1 eV, is 0.38 per eV per atom. Its spin polarisation is 92%, in favour of the majority spin. But vdW-DF2 puts europium's filled 4f states too high, which often closes a gap, and makes what is said of the two spins unreliable."]}}, "run_times": {"this_calculation": ["VASP, vdW-DF2 single point, 15 runs (spin-polarised): from 22 s (3 atoms, 6×6×6 k-mesh, light settings) to 4.2 min (6 atoms, 1,372 k-points) on 16 vCPUs, summing to 15 min.", "The learned potential PET-OMat, finite-difference Hessian to precondition DFT's relaxation, 2 runs (3 atoms): 12 to 13 s each on 4 vCPUs (Intel Xeon).", "VASP, vdW-DF2 relaxation, 3 runs (3 atoms, spin-polarised, 3 steps): from 1.7 min (7×7×7 k-mesh) to 3.4 min (13×13×13 k-mesh) on 16 vCPUs, summing to 8.2 min.", "VASP, vdW-DF2 single point with band energies (3 atoms, 14×14×14 k-mesh, bands at 83 k-points, spin-polarised): 2.5 min on 16 vCPUs (Intel Xeon).", "Together these used 6.9 vCPU-hours."]}}